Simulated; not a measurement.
{"formula": "ScNbSi2O8", "space_group": "I-4m2", "property": "band gap", "method": {"name": "HSE06, without phonons or spin–orbit coupling, but for the values that name the coupling", "program": "dft"}, "notes": ["Coordinates of k are in the reciprocal axes of the conventional cell."], "values": {"band_gap_eV": 4.49, "gap_type": "indirect", "valence_top_at": "Γ", "conduction_bottom_at": "zone-boundary point k = (0.5, 0.5, 0)", "least_direct_gap_eV": 4.69, "least_direct_gap_at": "Γ", "band_gap_with_spin_orbit_eV": 4.49}, "structure": {"cell": {"a": 6.491, "c": 5.913}, "sites": [["Sc", "2a", 0, 0, 0], ["Nb", "2c", 0, 0.5, 0.25], ["Si", "2b", 0, 0, 0.5], ["Si", "2d", 0, 0.5, 0.75], ["O", "8i", 0.1924, 0, 0.6754], ["O", "8i", 0.3184, 0, 0.0621]], "relaxed_in": "r²SCAN", "starting_structure": "a calculated one from the Alexandria database"}, "ground_state": {"method": "r²SCAN", "program": "dft", "energy_above_hull_meV_per_atom": 44, "band_gap_eV": 3.35, "magnetic_order": "none"}, "notes_on_the_results": {"notes": ["Spin–orbit coupling doesn't change the gap in r²SCAN on this structure, and so is taken not to change HSE06's."], "on_the_method": {"known_error": "In our tests on 35 oxides of early transition metals to which it gave over 4 eV, HSE06's gap was always wider than the measured one, mostly an edge of absorption, by 1.0 eV on average."}}, "run_times": {"this_property": ["HSE06 single point with band energies (12 atoms, 45 k-points, bands at 4 k-points): 9 s on 16 vCPUs (AMD EPYC).", "r²SCAN+SOC single point with band energies (12 atoms, 72 k-points, with a search for the band edges over many further k-points): 20 s on 16 vCPUs (AMD EPYC).", "Together these used 7.7 vCPU-minutes.", "Of these, the runs added for a study of the band edges with spin–orbit coupling (methods run: r²SCAN+SOC) used 5.3 vCPU-minutes.", "A calculation may also rest on runs that weren't added for it."]}}